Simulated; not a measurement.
{"formula": "Hg3Nb2(SO4)F10", "space_group": "Fdd2", "property": "relaxed structure and formation energy", "method": {"name": "r²SCAN+rVV10", "program": "dft", "known_error": "On crystals of molecules or chains in our tests, it missed measured formation enthalpies by 0.07 eV per atom and volumes by 3% on average; but in 131 F-rich crystals, r²SCAN+rVV10, mostly without a U, made every volume smaller than the measured one, by 6% on average. Its competing phases and elements may have used any of our builds. Put on one zero, their energies agreed within 0.13 meV per atom in nine of ten, but about one magnetic run in fifty ended in another state."}, "notes": ["The values with spin–orbit coupling rest on a further run, with no atom moved. All the others leave it out.", "The hull is built from a list of measured and predicted phases of these elements, in the same method. Most of those were relaxed by a learned potential and then loosely by DFT, which in a few left the potential's cell as it was.", "In our tests the cohesive energies of 22 transition metals missed by 0.4 eV per atom on average, and a compound carries its elements' errors in proportion.", "A label such as Hg1 counts that element's sites, in the structure's order.", "Our list of phases has no other structure of this formula, so none was compared.", "The gap of a halide in r²SCAN+rVV10 is typically 25 to 35% too narrow, by our tests."], "structure": {"cell": {"a": 15.738, "b": 17.986, "c": 8.795}, "sites": [["Hg", "8a", 0, 0, 0], ["Hg", "16b", 0.1141, 0.1005, 0.961], ["Nb", "16b", 0.0572, 0.3051, 0.73], ["S", "8a", 0, 0, 0.5861], ["O", "16b", 0.041, 0.4445, 0.182], ["O", "16b", 0.0628, 0.0366, 0.4827], ["F", "16b", 0.0442, 0.1998, 0.7339], ["F", "16b", 0.0613, 0.1847, 0.2284], ["F", "16b", 0.064, 0.3047, 0.9458], ["F", "16b", 0.0665, 0.3076, 0.5165], ["F", "16b", 0.0742, 0.409, 0.7352]], "relaxed_in": "r²SCAN+rVV10", "before_relaxation": {"source": "a calculated one from the Materials Project", "space_group": "Fdd2", "cell": {"a": 16.03, "b": 18.696, "c": 9.492}, "sites": [["Hg", "8a", 0, 0, 0], ["Hg", "16b", 0.1153, 0.0996, 0.9627], ["Nb", "16b", 0.0601, 0.3071, 0.7416], ["S", "8a", 0, 0, 0.6034], ["O", "16b", 0.0408, 0.4462, 0.193], ["O", "16b", 0.0618, 0.0354, 0.5062], ["F", "16b", 0.0418, 0.2043, 0.7547], ["F", "16b", 0.0581, 0.1812, 0.228], ["F", "16b", 0.0624, 0.3127, 0.9453], ["F", "16b", 0.0744, 0.304, 0.5412], ["F", "16b", 0.0772, 0.4088, 0.735]]}}, "values": {"formation_energy_eV_per_atom": -2.413, "energy_above_hull_meV_per_atom": 0, "cohesive_energy_eV_per_atom": 4.37, "band_gap_eV": 2.71, "gap_is_direct": false, "least_direct_gap_eV": 2.74, "density_g_per_cm3": 5.73, "volume_Å3_per_atom": 15.56, "magnetic_order": "none", "formation_energy_with_spin_orbit_eV_per_atom": -2.407, "band_gap_with_spin_orbit_eV": 2.74, "least_direct_gap_with_spin_orbit_eV": 2.76, "dimensions_of_bonding": 1, "is_polar": true, "nearest_neighbours_Å": {"S–O": 1.46, "Nb–F": 1.87, "Hg–O": 2.27, "Hg–Hg": 2.57}, "neighbours": {"Hg1": "2 Hg at 2.57 Å (165° apart)", "Hg2": "1 O at 2.27 Å, 1 Hg at 2.57 Å and 1 F at 2.72 Å [3 more F at 2.90 to 2.98 Å]", "Nb": "5 F at 1.87 to 1.90 Å and 1 O at 2.07 Å [NbF₅O octahedron, angles 86 to 94°]", "S": "4 O (2 at 1.46 and 2 at 1.50 Å)", "O1": "1 S at 1.46 Å and 1 Hg at 2.27 Å (S–O–Hg 150°)", "O2": "1 S at 1.50 Å and 1 Nb at 2.07 Å (S–O–Nb 137°)", "F1, F2, F4 and F5": "1 Nb at 1.87 to 1.90 Å", "F3": "1 Nb at 1.90 Å and 1 Hg at 2.72 Å (Nb–F–Hg 151°)"}, "shortest_distances_of_other_pairs_Å": {"Hg–Nb": 3.97}, "lowest_mixture_of_other_formulas": [{"formula": "Hg2Nb2F11", "space_group": "C2/c", "share_of_atoms": 0.4, "formation_energy_eV_per_atom": -2.906, "structure_is_by_analogy": true}, {"formula": "Hg2SO4", "space_group": "P2/c", "share_of_atoms": 0.327, "formation_energy_eV_per_atom": -1.079, "structure_is_from": "the Materials Project"}, {"formula": "NbF5", "space_group": "C2/m", "share_of_atoms": 0.2, "formation_energy_eV_per_atom": -3.36, "structure_is_from": "the Materials Project"}, {"formula": "NbOF3", "space_group": "Cmcm", "share_of_atoms": 0.067, "formation_energy_eV_per_atom": -3.289, "structure_is_from": "our own calculations"}, {"formula": "HgS", "space_group": "P3_221", "share_of_atoms": 0.007, "formation_energy_eV_per_atom": -0.242, "structure_is_from": "the Materials Project"}], "energy_above_that_mixture_meV_per_atom": -5}, "notes_on_the_results": {"notes": ["DFT reaches this structure both by itself and after a learned potential has taken the relaxation's first steps. No distortion of lower symmetry was looked for, except any that an order of spins or orbitals brings, so the crystal may be unstable against one.", "Through its 1 O and 5 F, Nb shares a corner with 1 S. Through its 4 O, S shares corners with 2 Nb. That count leaves out Hg.", "The strongest bonds, judged by their lengths, form chains, and the shortest contact between those is Hg–F at 2.72 Å.", "The formation energy is relative to solid Hg, bcc Nb, orthorhombic S₈, O₂ molecules and F₂ molecules.", "The relaxed crystal is itself among the listed phases, one from the Materials Project, and the Materials Project or the COD lists a sample in its space group.", "No moments survive from a start with parallel spins.", "The band gap is indirect, from a point near k = (0, 0, 0.38) to Γ. At their nearest, the two edges' k-points lie 0.27 Å⁻¹ apart. The least direct gap lies at Γ. Here k is in the reciprocal axes of the conventional cell."]}, "run_times": {"relaxation_and_ground_state": ["The learned potential PET-MAD, first guess at the structure, which DFT may not use (40 atoms): 18 s on 4 vCPUs (AMD EPYC).", "r²SCAN+rVV10 single point, 3 runs (40 atoms): from 20 s (3×3×3 k-mesh) to 27 s (3×3×3 k-mesh, spin-polarised) on 16 vCPUs (AMD EPYC), summing to 71 s.", "r²SCAN+rVV10 relaxation, 4 runs (40 atoms): from 31 s (3×3×3 k-mesh, 4 steps) to 39 s (3×3×3 k-mesh, 10 steps) on 16 vCPUs (AMD EPYC), summing to 2.3 min.", "r²SCAN+rVV10 single point with band energies, 2 runs (40 atoms, 3×3×3 k-mesh): 21 s (bands at 12 k-points) and 52 s (bands at 33 k-points) on 16 vCPUs (AMD EPYC).", "r²SCAN+rVV10+SOC single point with band energies (40 atoms, 3×3×3 k-mesh, bands at 9 k-points): 62 s on 16 vCPUs (AMD EPYC).", "Together these used 93 vCPU-minutes."]}}